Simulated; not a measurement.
{"formula": "MnP4", "space_group": "Cc", "property": "self-trapping of a carrier as a small polaron", "of": {"carrier": "hole"}, "method": {"name": "r²SCAN supercell at one k-point, searched from several distortions in PBEsol, with the carrier's self-interaction avoided by taking its energy from an orbital of the distorted, neutral cell and its forces from a run with a twentieth of it, and corrected for the cell's size", "program": "VASP 6.6.1, with our DFT code for the permittivities, and pydefect 0.10.1 for the correction", "known_error": "In 34 cases in oxides and halides, of which only three were free holes, it agreed with measurement on whether a carrier traps itself."}, "caution": "Some of these results are doubtful; see the notes after them.", "values": {"trapping_energy_eV": null}, "structure": {"cell": {"a": 5.096, "b": 10.503, "c": 10.859, "beta": 93.82}, "sites": [["Mn", "4a", 0, 0.1, 0], ["Mn", "4a", 0.2184, 0.2278, 0.2217], ["P", "4a", 0.0186, 0.1156, 0.7875], ["P", "4a", 0.0303, 0.4183, 0.7624], ["P", "4a", 0.1873, 0.4498, 0.9573], ["P", "4a", 0.1951, 0.2467, 0.4405], ["P", "4a", 0.2885, 0.0555, 0.5215], ["P", "4a", 0.3033, 0.2533, 0.021], ["P", "4a", 0.4135, 0.1199, 0.7113], ["P", "4a", 0.425, 0.4276, 0.6966]], "relaxed_in": "r²SCAN", "starting_structure": "a calculated one from the Materials Project"}, "ground_state": {"method": "r²SCAN", "program": "our DFT code", "energy_above_hull_meV_per_atom": 0, "magnetic_order": "none"}, "notes_on_the_results": {"notes": ["The supercell has 80 atoms, and its images lie 10.2 Å apart. In that cell, at one mean-value k-point, away from Γ, VASP relaxed five starting distortions with PBEsol. In r²SCAN, at that k-point, the undistorted cell's highest filled orbital is 92% on Mn and 8% on P, counting only what lies within spheres about the atoms. The hole's level is the energy of the highest filled orbital of the distorted, neutral cell.", "Self-trapping energy: not settled, since from one starting structure its level reached the other band edge, which a semilocal gap puts too near, and the method can't follow it there.", "No starting structure that finished left the hole localised.", "Another form of this crystal is 1 meV per atom lower, so this one may be unstable to a distortion that this supercell can't hold.", "The remaining notes are on the crystal's structure and ground state.", "At its size, the gap in r²SCAN is typically 20 to 40% too narrow, by our tests, and can be under half the real one."]}, "run_times": {"this_property": ["Our DFT code, r²SCAN single point (20 atoms, 40 k-points): 15 s on 4 vCPUs (Intel Xeon 6975P-C).", "Our DFT code, r²SCAN DFPT Γ-point phonons, permittivity and Born charges with their ground state (20 atoms, 144 k-points, further k-points of its own for the field's response): 8 s on one H100 GPU."]}}